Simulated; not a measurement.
{"formula": "Tl3Mg2CdF9", "space_group": "P-3m1", "property": "refractive index and optical absorption", "method": {"name": "r²SCAN by independent particles, moved to HSE06's gap, without excitons, local fields, phonons or spin–orbit coupling", "program": "dft", "known_error": "In our tests on 54 crystals with direct gaps over 1.2 eV, it missed the refractive index measured below the gap by 3% on average, while Abbe numbers were about a quarter too high, and absorption near the edge was often only half the measured."}, "notes": ["The onsets share the error of HSE06's gap. In our tests on ten halides of Tl or Pb, HSE06 without spin–orbit coupling missed the measured gap by 0.3 eV on average, either way.", "In our tests on five halides of Tl or Pb, HSE06's gap with the coupling was 0.4 to 1.0 eV narrower than the measured one.", "The remaining notes are on the crystal's structure and ground state.", "Without spin–orbit coupling, the gap in r²SCAN of a halide of Tl or Pb is typically about 10% too narrow.", "With spin–orbit coupling a gap in r²SCAN is usually too narrow, so it needn't be nearer the real one than the gap without."], "caution": "Some of these results are doubtful; see the notes after them.", "values": {"refractive_index_at_long_wavelengths": 1.77, "electronic_permittivity": 3.14, "refractive_index_at_589_nm": 1.8, "birefringence_at_long_wavelengths": 0.0, "birefringence_at_589_nm": 0.0, "abbe_number": 34, "onset_of_direct_absorption_at_1_per_μm_eV": 5.1, "onset_above_band_gap_eV": 0.05, "onset_of_direct_absorption_at_10_per_μm_eV": 5.29, "direct_absorption_at_589_nm_per_μm": 0, "efficiency_of_an_ideal_solar_cell_0.5_μm_thick_by_direct_absorption_percent": 0.0}, "structure": {"cell": {"a": 5.894, "c": 7.263}, "sites": [["Tl", "1a", 0, 0, 0], ["Tl", "2d", "1/3", "2/3", 0.3346], ["Mg", "2d", "1/3", "2/3", 0.8463], ["Cd", "1b", 0, 0, 0.5], ["F", "3e", 0.5, 0, 0], ["F", "6i", 0.1757, 0.8243, 0.6826]], "relaxed_in": "r²SCAN", "starting_structure": "a calculated one from the Alexandria database"}, "ground_state": {"method": "r²SCAN", "program": "dft", "energy_above_hull_meV_per_atom": 0, "magnetic_order": "none"}, "notes_on_the_results": {"notes": ["Every transition is moved up by 0.73 eV, which makes the least direct gap 5.10 eV, as in HSE06. The band gap in HSE06 is 5.05 eV, and without phonons nothing is absorbed between the two.", "The transition across r²SCAN's least direct gap, at L, is allowed: its Kane energy 2|p|²/m is 2.62 eV, as a mean over polarisations (2.3 across c and 3.2 along c).", "Up to 12 eV, the mean ε₂, smoothed by 0.1 eV, has peaks of 3.5 at 7.9 eV and 6.5 at 9.1 eV.", "Spin–orbit coupling, which is left out, narrows the least direct gap by 0.16 eV, and may move the onsets by as much."]}, "run_times": {"this_property": ["HSE06 single point with band energies (15 atoms, 36 k-points, bands at 2 k-points): 13 s on 16 vCPUs (Intel Xeon).", "r²SCAN single point with independent-particle optics (15 atoms, 100 k-points, 118 bands, k·p interpolation between the k-points): 28 s on 4 vCPUs (AMD EPYC).", "r²SCAN single point with independent-particle optics (15 atoms, 100 k-points, 1 k-point for the optics, 27 empty bands): 8 s on 4 vCPUs (AMD EPYC).", "Together these used 5.9 vCPU-minutes."]}}